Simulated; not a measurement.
{"formula": "C13H10BrN3O", "space_group": "P-1", "property": "electric field gradients and quadrupole couplings", "method": {"name": "r²SCAN+rVV10", "program": "dft", "known_error": "In our tests on 74 crystals, 83 quadrupole couplings of various elements lay typically 10% from the measured ones, and within 25% four times in five, though small ones can be far off."}, "notes": ["The gradients are for atoms at rest. Vzz is the tensor's principal value of largest size. A coupling is the size of eQVzz/h, for the isotope's tabulated quadrupole moment Q (Stone, IAEA, INDC(NDS)-0833, 2021). A site's number counts its element's sites in the structure's order.", "Our tests had no ²H, and no ¹⁴N in a molecule. Where water or a CH₃, NH₃ or NH₄ group turns, a measured coupling is an average, and can be far smaller.", "The remaining notes are on the crystal's structure and ground state.", "In a crystal of molecules, the gap in r²SCAN+rVV10 was typically 35 to 45% narrower than by G₀W₀ in our tests."], "caution": "Some of these results are doubtful; see the notes after them.", "values": {"sites": {"C1": {"Vzz_1e21_V_per_m2": -2.89, "asymmetry": 0.89}, "C2": {"Vzz_1e21_V_per_m2": -2.38, "asymmetry": 0.02}, "C3": {"Vzz_1e21_V_per_m2": 2.12, "asymmetry": 0.22}, "C4": {"Vzz_1e21_V_per_m2": 2.86, "asymmetry": 0.21}, "C5": {"Vzz_1e21_V_per_m2": -1.84, "asymmetry": 0.97}, "C6": {"Vzz_1e21_V_per_m2": 3.01, "asymmetry": 0.14}, "C7": {"Vzz_1e21_V_per_m2": 3.12, "asymmetry": 0.09}, "C8": {"Vzz_1e21_V_per_m2": 1.68, "asymmetry": 0.86}, "C9": {"Vzz_1e21_V_per_m2": -1.77, "asymmetry": 0.12}, "C10": {"Vzz_1e21_V_per_m2": 2.85, "asymmetry": 0.14}, "C11": {"Vzz_1e21_V_per_m2": 2.88, "asymmetry": 0.11}, "C12": {"Vzz_1e21_V_per_m2": 3.6, "asymmetry": 0.32}, "C13": {"Vzz_1e21_V_per_m2": 2.4, "asymmetry": 0.64}, "H1": {"Vzz_1e21_V_per_m2": 2.61, "asymmetry": 0.21, "isotope": "2H", "quadrupole_coupling_size_MHz": 0.18, "highest_NQR_line_MHz": 0.145}, "H2": {"Vzz_1e21_V_per_m2": 2.93, "asymmetry": 0.07, "isotope": "2H", "quadrupole_coupling_size_MHz": 0.203, "highest_NQR_line_MHz": 0.155}, "H3": {"Vzz_1e21_V_per_m2": 2.92, "asymmetry": 0.07, "isotope": "2H", "quadrupole_coupling_size_MHz": 0.202, "highest_NQR_line_MHz": 0.155}, "H4": {"Vzz_1e21_V_per_m2": 2.87, "asymmetry": 0.07, "isotope": "2H", "quadrupole_coupling_size_MHz": 0.198, "highest_NQR_line_MHz": 0.152}, "H5": {"Vzz_1e21_V_per_m2": 2.85, "asymmetry": 0.08, "isotope": "2H", "quadrupole_coupling_size_MHz": 0.197, "highest_NQR_line_MHz": 0.152}, "H6": {"Vzz_1e21_V_per_m2": 2.69, "asymmetry": 0.05, "isotope": "2H", "quadrupole_coupling_size_MHz": 0.186, "highest_NQR_line_MHz": 0.142}, "H7": {"Vzz_1e21_V_per_m2": 2.88, "asymmetry": 0.07, "isotope": "2H", "quadrupole_coupling_size_MHz": 0.199, "highest_NQR_line_MHz": 0.152}, "H8": {"Vzz_1e21_V_per_m2": 2.68, "asymmetry": 0.06, "isotope": "2H", "quadrupole_coupling_size_MHz": 0.185, "highest_NQR_line_MHz": 0.141}, "H9": {"Vzz_1e21_V_per_m2": 2.84, "asymmetry": 0.07, "isotope": "2H", "quadrupole_coupling_size_MHz": 0.196, "highest_NQR_line_MHz": 0.151}, "H10": {"Vzz_1e21_V_per_m2": 2.84, "asymmetry": 0.06, "isotope": "2H", "quadrupole_coupling_size_MHz": 0.196, "highest_NQR_line_MHz": 0.15}, "O": {"Vzz_1e21_V_per_m2": -11.6, "asymmetry": 0.89, "isotope": "17O", "quadrupole_coupling_size_MHz": 7.18, "highest_NQR_line_MHz": 1.94}, "N1": {"Vzz_1e21_V_per_m2": -6.87, "asymmetry": 0.46, "isotope": "14N", "quadrupole_coupling_size_MHz": 3.39, "highest_NQR_line_MHz": 2.93}, "N2": {"Vzz_1e21_V_per_m2": -8.85, "asymmetry": 0.07, "isotope": "14N", "quadrupole_coupling_size_MHz": 4.37, "highest_NQR_line_MHz": 3.36}, "N3": {"Vzz_1e21_V_per_m2": -7.62, "asymmetry": 0.04, "isotope": "14N", "quadrupole_coupling_size_MHz": 3.77, "highest_NQR_line_MHz": 2.86}, "Br": {"Vzz_1e21_V_per_m2": 76.1, "asymmetry": 0.04, "Vzz_axis": "towards a neighbouring C", "isotope": "79Br", "quadrupole_coupling_size_MHz": 568, "highest_NQR_line_MHz": 284}}}, "structure": {"cell": {"a": 4.003, "b": 10.297, "c": 14.474, "alpha": 107.14, "beta": 90.78, "gamma": 98.67}, "sites": [["C", "2i", 0.0242, 0.4197, 0.3417], ["C", "2i", 0.0518, 0.7809, 0.6106], ["C", "2i", 0.1046, 0.354, 0.4088], ["C", "2i", 0.1719, 0.3083, 0.0151], ["C", "2i", 0.1989, 0.6471, 0.7386], ["C", "2i", 0.2468, 0.3611, 0.9385], ["C", "2i", 0.2329, 0.1771, 0.01], ["C", "2i", 0.2583, 0.9985, 0.6157], ["C", "2i", 0.2726, 0.84, 0.694], ["C", "2i", 0.3927, 0.2849, 0.858], ["C", "2i", 0.3765, 0.1004, 0.9291], ["C", "2i", 0.3672, 0.9264, 0.2316], ["C", "2i", 0.4622, 0.1548, 0.8535], ["H", "2i", 0.0892, 0.1269, 0.4983], ["H", "2i", 0.0632, 0.3684, 0.0786], ["H", "2i", 0.1975, 0.463, 0.9421], ["H", "2i", 0.1717, 0.1358, 0.0696], ["H", "2i", 0.2623, 0.5932, 0.7888], ["H", "2i", 0.1935, 0.9834, 0.2074], ["H", "2i", 0.2779, 0.4049, 0.4715], ["H", "2i", 0.2257, 0.8581, 0.2676], ["H", "2i", 0.4563, 0.327, 0.7989], ["H", "2i", 0.4259, -0.0019, 0.9243], ["O", "2i", 0.317, 0.1078, 0.5957], ["N", "2i", 0.0468, 0.8799, 0.5646], ["N", "2i", 0.3492, 0.7786, 0.7574], ["N", "2i", 0.3963, 0.973, 0.6953], ["Br", "2i", 0.2323, 0.6043, 0.3593]], "relaxed_in": "r²SCAN+rVV10", "starting_structure": "a measured one from the Crystallography Open Database"}, "ground_state": {"method": "r²SCAN+rVV10", "program": "dft", "energy_above_hull_meV_per_atom": 238, "magnetic_order": "none"}, "notes_on_the_results": {"notes": ["By Löwdin's projections, Br's p orbital along the axis of Vzz holds 1.18 electrons, and the two across it 1.94 each on average. These counts move charge from anions to cations, so they compare only between sites with like neighbours, and to about 0.03 electron. In our tests such counts followed large changes of a gradient, but not always those of about 10%.", "Where the asymmetry is near 1, Vzz's sign and axis say little.", "The remaining notes are on the crystal's structure and ground state.", "Its volume ends 7% smaller than in the measured structure from which it began. The calculation leaves out thermal and zero-point expansion."]}, "run_times": {"this_property": ["r²SCAN+rVV10 single point with electric field gradients (56 atoms, 96 k-points): 29 s on 16 vCPUs (AMD EPYC).", "r²SCAN+rVV10 single point (56 atoms, 96 k-points): 58 s on 16 vCPUs (Intel Xeon).", "Together these used 23 vCPU-minutes."]}}